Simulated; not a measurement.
{"formula": "C14H12N2O8", "space_group": "P-1", "property": "band gap", "method": {"name": "HSE06, without phonons or spin–orbit coupling, but for the values that name the coupling", "program": "dft", "known_error": ""}, "notes": ["Coordinates of k are in the reciprocal axes of the conventional cell."], "structure": {"cell": {"a": 3.587, "b": 9.712, "c": 10.355, "alpha": 116.48, "beta": 97.77, "gamma": 95.42}, "sites": [["C", "2i", 0.0453, 0.2106, 0.4924], ["C", "2i", 0.0327, 0.1876, 0.2567], ["C", "2i", 0.272, 0.3565, 0.5566], ["C", "2i", 0.2542, 0.3336, 0.3153], ["C", "2i", 0.3221, 0.7597, 0.1827], ["C", "2i", 0.3808, 0.4215, 0.4678], ["C", "2i", 0.4573, 0.7516, 0.044], ["H", "2i", 0.0702, 0.8858, 0.8599], ["H", "2i", 0.0572, 0.8427, 0.4438], ["H", "2i", 0.1606, 0.5414, 0.932], ["H", "2i", 0.2458, 0.9799, 0.6974], ["H", "2i", 0.3262, 0.3754, 0.2397], ["H", "2i", 0.3549, 0.4162, 0.6752], ["O", "2i", 0.0976, 0.6438, 0.1658], ["O", "2i", 0.33, 0.6206, 0.9208], ["O", "2i", 0.3318, 0.1416, 0.9535], ["O", "2i", 0.4492, 0.8831, 0.2997], ["N", "2i", 0.0656, 0.8697, 0.6542]], "relaxed_in": "r²SCAN+rVV10", "starting_structure": "a measured one from the Crystallography Open Database"}, "values": {"band_gap_eV": 3.39, "gap_type": "direct", "valence_top_at": "zone-boundary point k = (0.5, 0, −0.5)", "conduction_bottom_at": "zone-boundary point k = (0.5, 0, −0.5)", "least_direct_gap_eV": 3.39, "band_gap_with_spin_orbit_eV": 3.39}, "ground_state": {"method": "r²SCAN+rVV10", "program": "dft", "energy_above_hull_meV_per_atom": 195, "band_gap_eV": 2.2, "magnetic_order": "none"}, "notes_on_the_results": {"notes": ["Spin–orbit coupling doesn't change the gap in r²SCAN on this structure, and so is taken not to change HSE06's."]}, "run_times": {"this_property": ["HSE06 single point with band energies (36 atoms, 48 k-points, bands at 4 k-points): 22 s on 32 vCPUs (AMD EPYC).", "r²SCAN single point, 2 runs (36 atoms): 6 s (40 k-points) and 15 s (144 k-points) on 16 vCPUs (AMD EPYC).", "r²SCAN single point with band energies, 2 runs (36 atoms, 40 k-points): 8 s (bands at 7 k-points) and 9 s (bands at 101 k-points) on 16 vCPUs (AMD EPYC).", "r²SCAN+SOC single point with band energies (36 atoms, 40 k-points, with a search for the band edges over many further k-points): 14 s on 16 vCPUs (AMD EPYC).", "Together these used 26 vCPU-minutes.", "Of these, the runs added for a study of the band edges with spin–orbit coupling (methods run: r²SCAN, r²SCAN+SOC) used 14 vCPU-minutes.", "A calculation may also rest on runs that weren't added for it."]}}